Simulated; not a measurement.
{"formula": "Ba8Au5", "space_group": "C2/m", "property": "plasma frequency and Fermi velocity", "method": {"name": "r²SCAN", "program": "The DFT code and BoltzTraP2 26.3.1", "known_error": "In our tests on 28 metals, its plasma frequencies missed the measured ones by 13% in the median and were mostly too high, most of all in the magnets Fe and FeSn, at 1.7 and 2.6 times the measured."}, "notes": ["BoltzTraP2 interpolated the bands from 784 irreducible k-points. The sums over the Fermi surface are at 300 K, without spin–orbit coupling. The plasma frequency is Drude's, unscreened. All electrons are taken to have one mean free path λ, which isn't calculated. Correlations that make electrons heavier are left out."], "structure": {"cell": {"a": 15.267, "b": 9.492, "c": 11.201, "beta": 132.64}, "sites": [["Ba", "4i", 0.0303, 0, 0.3267], ["Ba", "4i", 0.468, 0, 0.667], ["Ba", "8j", 0.2123, 0.2449, 0.1651], ["Au", "2a", 0, 0, 0], ["Au", "4h", 0, 0.2509, 0.5], ["Au", "4i", 0.2546, 0, -0.0001]], "relaxed_in": "r²SCAN", "starting_structure": "a calculated one from the Alexandria database"}, "values": {"plasma_frequency_eV": 2.17, "rms_fermi_velocity_1e5_m_per_s": 3.17, "resistivity_times_mean_free_path_1e-16_ohm_m2": 34.9, "lowest_plasma_frequency_eV": 2.06, "highest_plasma_frequency_eV": 2.34, "resistivity_times_mean_free_path_along_best_axis_1e-16_ohm_m2": 31.0, "resistivity_times_mean_free_path_along_worst_axis_1e-16_ohm_m2": 37.4}, "ground_state": {"method": "r²SCAN", "program": "dft", "energy_above_hull_meV_per_atom": 16, "magnetic_order": "none"}, "notes_on_the_results": {"notes": ["The plasma frequency is 2.34 eV at 13° from a, 2.12 at 13° from the normal to the ab plane and 2.06 along b, with a root mean square of 2.17. On their own k-mesh, these sums have 0.83 states per eV and atom at the Fermi level.", "The resistivity times λ is 31.0 × 10⁻¹⁶ Ω m² at 15° from a, 37.0 at 15° from the normal to the ab plane and 37.4 along b, with a harmonic mean of 34.9."]}, "run_times": {"this_property": ["r²SCAN single point with band energies, 7 runs (13 atoms, 96 k-points): from 17 s (bands at 40 k-points) to 80 s (bands at 784 k-points) on 16 vCPUs (AMD EPYC), summing to 6.0 min.", "BoltzTraP2, band interpolation and Boltzmann transport, 4 runs (13 atoms, 8 bands): from 2 s (106 irreducible k-points) to 5 s (784 irreducible k-points) on 4 vCPUs (AMD EPYC), summing to 14 s.", "Together these used 97 vCPU-minutes."]}}